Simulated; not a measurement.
{"formula": "Y4CoIn", "space_group": "C2/c", "property": "relaxed structure and formation energy", "method": {"name": "r²SCAN", "program": "dft", "known_error": "On magnetic metals in our tests, it missed measured formation enthalpies by 0.08 eV per atom and volumes by 2% on average. Its competing phases and elements may have used any of our builds. Put on one zero, their energies agreed within 0.13 meV per atom in nine of ten, but about one magnetic run in fifty ended in another state."}, "notes": ["The hull is built from a list of measured and predicted phases of these elements, in the same method. Most of those were relaxed by a learned potential and then loosely by DFT, which in a few left the potential's cell as it was.", "In our tests the cohesive energies of 22 transition metals missed by 0.4 eV per atom on average, and a compound carries its elements' errors in proportion.", "The states at the Fermi level are averaged over about 0.1 eV.", "A label such as Y1 counts that element's sites, in the structure's order.", "The formation energy is relative to hcp Y (ferromagnetic in r²SCAN, unlike the real metal; the moments lower that metal by about 40 meV per Y atom), ferromagnetic fcc Co (lower in r²SCAN than its usual form) and tetragonal In.", "r²SCAN puts the magnetic metals Cr, Fe and Co too low in energy beside many of their compounds, so one that has been made can seem unstable, most of all where that element is among its competing phases. In our tests, the formation energies of CoSb, Co₂P, Zr₂Co, HfCo₂, FeGe, FeSi and Cr₃Si lay about 0.1 to 0.2 eV per atom above measured ones, but those of Pt's alloys with Cr or Fe (CrPt₃, FePt, FePt₃ and Fe₃Pt) lay about as far below.", "r²SCAN can give a metal moments that are too large, or that the real one lacks, and can choose the wrong order."], "caution": "Some of these results are doubtful; see the notes after them.", "values": {"formation_energy_eV_per_atom": -0.248, "energy_above_hull_meV_per_atom": 68, "cohesive_energy_eV_per_atom": 4.18, "band_gap_eV": 0.0, "states_at_fermi_level_per_eV_per_atom": 0.75, "unenhanced_sommerfeld_coefficient_mJ_per_K2_per_mol_of_atoms": 1.76, "density_g_per_cm3": 5.35, "volume_Å3_per_atom": 27.41, "magnetic_order": "antiferromagnetic", "kind_of_order_is_decided_in_this_method": true, "net_moment_μB_per_formula_unit": 0.0, "dimensions_of_bonding": 3, "is_polar": false, "nearest_neighbours_Å": {"Y–Co": 2.77, "Y–In": 3.2}, "neighbours": {"Y1": "2 Co at 2.77 and 2.80 Å (68° apart), 2 In at 3.21 and 3.30 Å and 7 Y at 3.40 to 3.67 Å", "Y2": "2 Co at 2.92 and 3.01 Å, 3 In (1 at 3.20, 1 at 3.36 and 1 at 3.92 Å) and 8 Y at 3.40 to 3.89 Å", "Co": "8 Y at 2.77 to 3.01 Å and 2 Co at 3.09 Å", "In": "10 Y (8 at 3.20 to 3.36 and 2 at 3.92 Å)"}, "lowest_mixture_of_other_formulas": [{"formula": "Y8CoIn3", "space_group": "P6_3mc", "share_of_atoms": 0.571, "formation_energy_eV_per_atom": -0.428, "structure_is_from": "the Materials Project"}, {"formula": "Y12Co5In", "space_group": "Immm", "share_of_atoms": 0.429, "formation_energy_eV_per_atom": -0.167, "structure_is_from": "Alexandria"}], "energy_above_that_mixture_meV_per_atom": 68}, "structure": {"cell": {"a": 8.674, "b": 12.85, "c": 6.187, "beta": 107.49}, "sites": [["Y", "8f", 0.1068, 0.1664, 0.0461], ["Y", "8f", 0.2193, 0.4217, 0.3951], ["Co", "4e", 0, 0.0011, 0.25], ["In", "4e", 0, 0.6256, 0.25]], "relaxed_in": "r²SCAN", "before_relaxation": {"source": "a guess, made by putting other elements into a known structure and scaling its cell", "space_group": "C2/c", "cell": {"a": 8.745, "b": 14.047, "c": 6.117, "beta": 119.02}, "sites": [["Y", "8f", 0.1205, 0.1884, 0.0835], ["Y", "8f", 0.2294, 0.436, 0.3322], ["Co", "4e", 0, 0.0076, 0.25], ["In", "4e", 0, 0.6227, 0.25]]}}, "notes_on_the_results": {"notes": ["DFT reaches this structure both by itself and after a learned potential has taken the relaxation's first steps. No distortion of lower symmetry was looked for, except any that an order of spins or orbitals brings, so the crystal may be unstable against one.", "The crystal's relaxation moved far from the starting structure.", "Another structure of this formula, one built by analogy with a form of Y₄IrIn, in space group F-43m, lies 28 meV per atom below the crystal. That structure has a formation energy of −0.276 eV per atom and 25.9 Å³ per atom, and is listed with 24 atoms in its primitive cell. On its own mesh of k-points, that structure's gap is zero in r²SCAN."]}, "run_times": {"relaxation_and_ground_state": ["The learned potential PET-OMat, first guess at the structure, which DFT may not use (12 atoms): 17 s on 4 vCPUs (AMD EPYC).", "r²SCAN single point, 3 runs (12 atoms): from 19 s (96 k-points, light settings) to 62 s (36 k-points, spin-polarised) on 4 vCPUs (Intel Xeon), summing to 1.9 min.", "r²SCAN single point, 19 runs (spin-polarised): from 14 s (12 atoms, 128 k-points, light settings) to 2.9 min (24 atoms, 64 k-points, light settings) on 16 vCPUs, summing to 24 min.", "r²SCAN relaxation, 4 runs (spin-polarised): from 16 s (12 atoms, 54 k-points, 2 steps) to 2.4 min (24 atoms, 60 k-points, 5 steps) on 16 vCPUs, summing to 4.4 min.", "r²SCAN single point with band energies (24 atoms, 144 k-points, bands at 146 k-points, spin-polarised): 3.3 min on 16 vCPUs (Intel Xeon).", "Together these used 8.7 vCPU-hours."]}}